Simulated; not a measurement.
{"material": "amorphous Ga₀.₈Sr₀.₂O₁.₄ on 4H-SiC", "family": "amorphous insulators on GaN and silicon carbide", "design": {"channel": "4H-SiC", "host": "Ga", "guest": "Sr", "share": 0.2, "nitrogen": 0}, "what": "one cell of amorphous Ga₀.₈Sr₀.₂O₁.₄", "formula": "Ga40Sr10O70", "method": "Quenched from the melt with the learned potential PET-MAD, which also gave the vibrations, and relaxed with its cell in r²SCAN (our DFT code). The gap with vibrations is from one snapshot, so its difference from the gap at rest is noisy. A gap is at Γ. It passes over one filled level for every 20 anions, and up to as many empty ones that are spread over fewer than ten atoms. The optical permittivity is from r²SCAN in VASP.", "check_against_measurements": {"summary": "Barriers for holes were compared with 18 photoemission values from three groups, mostly of simple oxides on GaN. A change of insulator within one group's values was 0.63 eV off, against 1.03 eV for predicting no change, but among the metal oxides alone it was hardly better than predicting no change. Barriers for electrons failed the same check (1.6 eV off, no better than no change), and oxynitrides, the interface's own dipole and the other properties are unchecked.", "properties": {"barrier for holes": {"bar": "missed, with an error in a change of 0.63 eV, where 0.5 was allowed and predicting no change gives 1.03", "least_change_taken_as_resolved": "0.65 eV"}}, "failed": {"barrier for electrons": "an error in a change of 1.63 eV, against a bar of 0.50 and 1.60 for predicting no change"}}, "known_limit": "Against 12 measured cases on GaN and SiC, ten of this method's conduction edges were within about 0.8 eV, as often high as low. MgO's was about 3 eV too low, and that of an oxide of Al and Ti 1.5 eV too high. So a change in the barrier for electrons between insulators was no better than predicting none.", "caveats": ["By our own rule, a cell is partly crystallised if its cations' strongest Bragg peak is over half a perfect crystal's. Glassy ones have 0.15 to 0.4 of it, and some lie between.", "The hybrid's gaps of these glasses can miss those of real films by about 2 eV either way. Silica's is 9.9 eV against a measured 8.9 (Afanas'ev and Stesmans, 2000), and MgO's barriers on GaN are 2.3 eV for holes and 0.1 for electrons, against a measured 1.2 and 2.8 (Supardan and colleagues, 2019)."], "quench_ps": 14.1, "partly_crystallised": false, "density_g_cm3": 4.802, "optical_permittivity_zz": 3.226, "gap_ev": {"r2scan": 2.937, "hse06": 4.042, "dielectric_dependent_pbe0": 5.361, "dielectric_dependent_pbe0_with_vibrations": 5.195}, "cations": {"Ga": {"anions_around": 4.45, "median_bond_angstrom": 1.884}, "Sr": {"anions_around": 6.8, "median_bond_angstrom": 2.568}}, "largest_force_left_ev_angstrom": 0.034, "structure_from_learned_potential": {"lattice_angstrom": [[11.838, 0.0, 0.0], [0.0, 11.838, 0.0], [0.0, 0.0, 11.838]], "sites_fractional": [["O", 0.796, 0.4931, 0.4794], ["O", 0.5596, 0.4887, 0.0996], ["O", 0.6033, 0.2761, 0.1626], ["O", 0.234, 0.8369, 0.8959], ["O", 0.8133, 0.8648, 0.126], ["O", 0.713, 0.5298, 0.8486], ["O", 0.4015, 0.3469, 0.2416], ["Ga", 0.9145, 0.1423, 0.1399], ["Sr", 0.4578, 0.3664, 0.7298], ["Sr", 0.058, 0.2446, 0.3497], ["O", 0.6012, 0.0186, 0.1797], ["O", 0.9336, 0.7748, 0.5667], ["O", 0.2578, 0.2053, 0.4046], ["O", 0.7533, 0.7758, 0.8471], ["Ga", 0.5797, 0.5133, 0.9421], ["O", 0.0352, 0.8597, 0.8141], ["Ga", 0.5125, 0.6428, 0.1323], ["Ga", 0.7997, 0.6442, 0.9106], ["Sr", 0.8594, 0.89, 0.7206], ["Sr", 0.7828, 0.1867, 0.6374], ["O", 0.8038, 0.4338, 0.2422], ["Ga", 0.2486, 0.7403, 0.3711], ["Ga", 0.8817, 0.3931, 0.1104], ["Ga", 0.6006, 0.0763, 0.84], ["Ga", 0.3722, 0.2062, 0.301], ["Sr", 0.1011, 0.2414, 0.7314], ["Ga", 0.828, 0.7876, 0.4562], ["O", 0.9513, 0.6165, 0.867], ["O", 0.726, 0.1864, 0.8485], ["Ga", 0.3155, 0.4854, 0.262], ["Ga", 0.5501, 0.4164, 0.2432], ["Ga", 0.8724, 0.1434, 0.8956], ["O", 0.2718, 0.9807, 0.7009], ["O", 0.9895, 0.4773, 0.3893], ["Sr", 0.5575, 0.7343, 0.409], ["Sr", 0.0205, 0.8712, 0.2126], ["Ga", 0.1594, 0.9464, 0.8103], ["O", 0.2053, 0.6146, 0.8862], ["O", 0.99, 0.1245, 0.9995], ["O", 0.4052, 0.8932, 0.1193], ["Ga", 0.7727, 0.3206, 0.3539], ["O", 0.6727, 0.0035, 0.7173], ["Ga", 0.7146, 0.9706, 0.0812], ["O", 0.3445, 0.5365, 0.669], ["O", 0.0596, 0.7442, 0.0433], ["Ga", 0.3474, 0.0665, 0.8128], ["O", 0.6261, 0.3742, 0.3808], ["O", 0.804, 0.3315, 0.9952], ["O", 0.1142, 0.6793, 0.434], ["Ga", 0.0473, 0.6745, 0.5754], ["Ga", 0.9475, 0.4164, 0.5266], ["O", 0.1192, 0.4351, 0.7777], ["Ga", 0.6089, 0.7962, 0.8965], ["Ga", 0.1473, 0.1205, 0.0164], ["O", 0.6236, 0.9462, 0.9547], ["O", 0.3038, 0.4523, 0.4372], ["O", 0.3847, 0.0025, 0.9451], ["O", 0.7851, 0.1097, 0.0519], ["Ga", 0.9736, 0.4922, 0.7748], ["O", 0.7571, 0.1702, 0.2981], ["O", 0.6572, 0.3634, 0.656], ["Ga", 0.286, 0.9628, 0.1913], ["Ga", 0.7535, 0.7314, 0.1787], ["O", 0.7022, 0.8087, 0.5414], ["O", 0.3828, 0.6899, 0.0519], ["O", 0.5385, 0.5559, 0.5293], ["O", 0.3027, 0.2653, 0.6374], ["Ga", 0.2092, 0.5549, 0.74], ["Ga", 0.0999, 0.5625, 0.3189], ["O", 0.1611, 0.4151, 0.2622], ["O", 0.2772, 0.4719, 0.0893], ["O", 0.4633, 0.5571, 0.2738], ["O", 0.8699, 0.8944, 0.3571], ["O", 0.0116, 0.4702, 0.0594], ["Ga", 0.3709, 0.8345, 0.9714], ["O", 0.1989, 0.2627, 0.0418], ["O", 0.8828, 0.3641, 0.7582], ["Ga", 0.6683, 0.2503, 0.0116], ["O", 0.4656, 0.8042, 0.8451], ["Ga", 0.1406, 0.3901, 0.1076], ["O", 0.6036, 0.6675, 0.9877], ["O", 0.2362, 0.6254, 0.2651], ["Ga", 0.7326, 0.378, 0.8074], ["O", 0.0856, 0.3242, 0.5408], ["O", 0.3594, 0.7064, 0.4742], ["O", 0.6035, 0.7424, 0.2065], ["Sr", 0.3877, 0.0898, 0.545], ["O", 0.9793, 0.5377, 0.6223], ["Ga", 0.6524, 0.4542, 0.5251], ["O", 0.8221, 0.6301, 0.0704], ["O", 0.8733, 0.2824, 0.4676], ["Ga", 0.1021, 0.7379, 0.8944], ["O", 0.1903, 0.0965, 0.8644], ["Ga", 0.8595, 0.5508, 0.337], ["O", 0.5993, 0.3547, 0.9006], ["O", 0.1588, 0.6909, 0.68], ["O", 0.3667, 0.1062, 0.1782], ["O", 0.4911, 0.916, 0.5463], ["O", 0.426, 0.4888, 0.8999], ["O", 0.9334, 0.1023, 0.7609], ["O", 0.9701, 0.2821, 0.1727], ["Ga", 0.3832, 0.5565, 0.5192], ["Ga", 0.2412, 0.328, 0.5117], ["Ga", 0.9812, 0.6225, 0.083], ["Ga", 0.4785, 0.0314, 0.0724], ["O", 0.2294, 0.8819, 0.3119], ["Ga", 0.8289, 0.0408, 0.3684], ["O", 0.4725, 0.1364, 0.7575], ["O", 0.7432, 0.045, 0.4984], ["Sr", 0.4081, 0.3112, 0.0355], ["O", 0.7801, 0.6849, 0.3361], ["O", 0.5468, 0.1488, 0.9835], ["Sr", 0.3614, 0.7901, 0.6721], ["Ga", 0.6059, 0.1514, 0.2627], ["Ga", 0.3194, 0.5712, 0.9788], ["O", 0.4991, 0.1527, 0.3732], ["O", 0.1569, 0.0062, 0.1177], ["Ga", 0.6378, 0.9474, 0.5735], ["O", 0.9792, 0.6314, 0.2402], ["O", 0.9555, 0.0722, 0.2716]]}, "structure_after_r2scan": {"lattice_angstrom": [[11.995, 0.037, 0.28], [0.037, 12.016, 0.164], [0.28, 0.164, 11.489]], "sites_fractional": [["O", 0.7952, 0.5031, 0.4843], ["O", 0.5645, 0.4897, 0.0923], ["O", 0.6211, 0.2761, 0.1616], ["O", 0.2479, 0.8374, 0.888], ["O", 0.8135, 0.8588, 0.1168], ["O", 0.7114, 0.5387, 0.8286], ["O", 0.4077, 0.345, 0.2349], ["Ga", 0.9082, 0.1346, 0.156], ["Sr", 0.4548, 0.3753, 0.7151], ["Sr", 0.0576, 0.2481, 0.354], ["O", 0.5971, 0.0165, 0.1877], ["O", 0.9291, 0.7801, 0.566], ["O", 0.2552, 0.2081, 0.4079], ["O", 0.7629, 0.7835, 0.8402], ["Ga", 0.5824, 0.5197, 0.9306], ["O", 0.0503, 0.878, 0.8086], ["Ga", 0.5196, 0.6405, 0.1304], ["Ga", 0.7868, 0.6477, 0.9099], ["Sr", 0.8738, 0.9114, 0.7237], ["Sr", 0.7822, 0.1855, 0.6421], ["O", 0.7951, 0.4466, 0.232], ["Ga", 0.2435, 0.733, 0.37], ["Ga", 0.8782, 0.3877, 0.1062], ["Ga", 0.5946, 0.077, 0.8489], ["Ga", 0.3696, 0.2063, 0.2979], ["Sr", 0.0986, 0.2435, 0.7388], ["Ga", 0.8211, 0.7801, 0.4591], ["O", 0.9358, 0.5976, 0.8799], ["O", 0.7197, 0.1762, 0.8574], ["Ga", 0.319, 0.4823, 0.2612], ["Ga", 0.556, 0.4128, 0.2399], ["Ga", 0.8697, 0.1634, 0.9137], ["O", 0.2854, 0.9926, 0.7019], ["O", 0.9851, 0.4724, 0.383], ["Sr", 0.5564, 0.7359, 0.4099], ["Sr", 0.0145, 0.8589, 0.2006], ["Ga", 0.1732, 0.9581, 0.8172], ["O", 0.2128, 0.6137, 0.8892], ["O", 0.9957, 0.1545, 0.0166], ["O", 0.3992, 0.892, 0.1233], ["Ga", 0.7854, 0.3093, 0.3348], ["O", 0.6632, 0.9908, 0.7327], ["Ga", 0.713, 0.9651, 0.0877], ["O", 0.3285, 0.5354, 0.6643], ["O", 0.0544, 0.7391, 0.0225], ["Ga", 0.3536, 0.0788, 0.8137], ["O", 0.6354, 0.3684, 0.3745], ["O", 0.8175, 0.3134, 0.9871], ["O", 0.1125, 0.6683, 0.439], ["Ga", 0.0363, 0.6759, 0.5815], ["Ga", 0.9357, 0.4181, 0.5298], ["O", 0.108, 0.4332, 0.7909], ["Ga", 0.6178, 0.8081, 0.8866], ["Ga", 0.1473, 0.1295, 0.0267], ["O", 0.6183, 0.9453, 0.9666], ["O", 0.3045, 0.4502, 0.4343], ["O", 0.3989, 0.0009, 0.9388], ["O", 0.794, 0.0963, 0.0605], ["Ga", 0.9646, 0.4873, 0.7772], ["O", 0.7488, 0.1514, 0.3208], ["O", 0.6535, 0.3602, 0.6451], ["Ga", 0.2772, 0.961, 0.195], ["Ga", 0.7547, 0.729, 0.1789], ["O", 0.6916, 0.7958, 0.5453], ["O", 0.3946, 0.6914, 0.0486], ["O", 0.531, 0.5438, 0.5297], ["O", 0.2988, 0.2698, 0.6426], ["Ga", 0.1979, 0.5502, 0.7458], ["Ga", 0.0973, 0.5603, 0.3135], ["O", 0.163, 0.4147, 0.2605], ["O", 0.2877, 0.4745, 0.0833], ["O", 0.4652, 0.5515, 0.2741], ["O", 0.8516, 0.885, 0.3461], ["O", 0.0131, 0.4578, 0.0613], ["Ga", 0.3807, 0.8378, 0.9691], ["O", 0.2056, 0.2654, 0.0534], ["O", 0.8744, 0.3676, 0.7381], ["Ga", 0.667, 0.2524, 0.0009], ["O", 0.4771, 0.807, 0.8378], ["Ga", 0.1521, 0.4007, 0.1011], ["O", 0.6145, 0.6705, 0.9761], ["O", 0.2381, 0.6205, 0.2631], ["Ga", 0.7257, 0.394, 0.7813], ["O", 0.0812, 0.3269, 0.5441], ["O", 0.3559, 0.706, 0.4721], ["O", 0.6039, 0.7401, 0.2033], ["Sr", 0.3985, 0.099, 0.5491], ["O", 0.9769, 0.5376, 0.6224], ["Ga", 0.6532, 0.4526, 0.5102], ["O", 0.8184, 0.6284, 0.0707], ["O", 0.8678, 0.2872, 0.4682], ["Ga", 0.1174, 0.7447, 0.8742], ["O", 0.199, 0.1038, 0.8719], ["Ga", 0.8596, 0.549, 0.3296], ["O", 0.6069, 0.3605, 0.8949], ["O", 0.1328, 0.6884, 0.7031], ["O", 0.3593, 0.0999, 0.1834], ["O", 0.4979, 0.9217, 0.5476], ["O", 0.436, 0.4976, 0.8873], ["O", 0.9329, 0.1182, 0.7758], ["O", 0.9116, 0.2757, 0.213], ["Ga", 0.3793, 0.5557, 0.5116], ["Ga", 0.2361, 0.3289, 0.5133], ["Ga", 0.9763, 0.6147, 0.0593], ["Ga", 0.4776, 0.0274, 0.0797], ["O", 0.2157, 0.8726, 0.3128], ["Ga", 0.8338, 0.0291, 0.381], ["O", 0.4779, 0.1516, 0.7582], ["O", 0.7754, 0.0198, 0.5311], ["Sr", 0.4125, 0.3163, 0.0254], ["O", 0.7791, 0.6811, 0.3362], ["O", 0.5408, 0.1524, 0.9928], ["Sr", 0.3667, 0.7995, 0.672], ["Ga", 0.6091, 0.1492, 0.2632], ["Ga", 0.3319, 0.5797, 0.9725], ["O", 0.4952, 0.1595, 0.3712], ["O", 0.1546, 0.0026, 0.1144], ["Ga", 0.6419, 0.9352, 0.5872], ["O", 0.9833, 0.6287, 0.2272], ["O", 0.9627, 0.0666, 0.2859]]}, "run_times": ["r²SCAN and HSE06 on the channel's crystal in our DFT code (8 atoms): 8 s on 16 vCPUs (Intel Xeon).", "melt, quench and vibrations of the glass with PET-MAD, 6 runs (120 atoms): 3,420 to 3,560 s each on 4 vCPUs (AMD EPYC).", "r²SCAN relaxation of the glass in our DFT code, 6 runs (120 atoms): 211 to 1,237 s each on 16 vCPUs (AMD EPYC).", "levels of the glass in our DFT code, once with HSE06 and twice with dielectric-dependent PBE0, 6 runs (120 atoms): 498 to 1,607 s each on 16 vCPUs (AMD EPYC, Intel Xeon).", "melt and quench of the insulator on the channel with PET-MAD, 10 runs (288 atoms): 855 to 1,769 s each on 16 vCPUs (AMD EPYC, Intel Xeon).", "r²SCAN relaxation of the stack in our DFT code, 10 runs (384 atoms): 223 to 893 s each on 16 vCPUs (AMD EPYC, Intel Xeon)."]}